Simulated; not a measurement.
{"material": "amorphous Si₆₂H₂₂B₁₆ at 1.981 g/cm³", "nominal_atomic_percent": {"B": 16.0, "H": 22.0, "Si": 62.0}, "how_its_cells_were_made": "Learned potentials (NEPs) cooled 6 melts of about 118 atoms (starting temperature 2400 to 2500 K) at 5.4 to 85 K/ps, at the stated density. Of several coolings of each, the amorphous one of lowest energy was annealed by the learned potential PET-MAD. The amorphous ones were 6 from NEP89. VASP, in r²SCAN+rVV10 without spin, then relaxed each glass's atoms at 0 K. Springs hindered gas molecules from forming while it was hot. The density is an input. So fast a quench leaves far more dangling bonds than a real film has, and the composition may really crystallise or unmix.", "cell": "Number 2 of 6. One cell's values scatter about the glass's.", "atoms_in_the_cell": {"B": 19, "H": 25, "Si": 72}, "structure": {"method": "A learned potential's quench, last relaxed in r²SCAN+rVV10 by our DFT code.", "cubic_cell_side_angstrom": 12.36, "positions_angstrom": {"B": [[4.96, 0.07, 5.37], [1.2, 4.81, 6.35], [0.68, 8.03, 10.21], [9.33, 11.17, 7.86], [7.67, 8.24, 7.4], [5.43, 3.09, 5.01], [4.73, 1.57, 4.59], [3.01, 3.73, 3.62], [10.1, 5.59, 11.82], [3.01, 1.92, 4.12], [1.82, 7.02, 9.33], [11.11, 3.06, 9.79], [1.91, 0.76, 3.18], [4.47, 2.83, 3.47], [3.5, 1.18, 5.74], [1.96, 0.74, 4.92], [6.95, 6.36, 9.92], [7.51, 5.1, 9.08], [4.54, 4.39, 4.42]], "H": [[9.33, 11.85, 4.92], [11.55, 1.51, 3.95], [0.96, 1.25, 2.65], [9.84, 4.5, 12.25], [7.76, 1.52, 10.42], [10.65, 2.32, 10.62], [9.23, 12.25, 8.4], [0.06, 1.85, 0.69], [8.98, 12.05, 2.55], [1.89, 9.3, 7.43], [11.24, 1.69, 6.35], [8.8, 7.81, 7.5], [10.24, 3.91, 2.33], [4.65, 1.12, 8.33], [11.95, 11.64, 1.03], [11.2, 5.57, 11.17], [1.24, 3.78, 7.0], [2.75, 0.25, 2.47], [9.51, 11.45, 0.35], [8.69, 12.0, 10.53], [11.12, 2.67, 8.65], [1.0, 1.06, 5.54], [6.13, 12.18, 9.86], [2.3, 3.06, 4.5], [3.9, 11.19, 1.34]], "Si": [[4.83, 9.18, 12.01], [10.98, 2.35, 5.04], [2.84, 0.8, 11.4], [8.05, 4.47, 7.26], [8.69, 2.31, 4.49], [10.35, 8.84, 1.68], [6.47, 9.52, 3.77], [6.68, 10.45, 0.33], [7.58, 2.44, 1.32], [2.32, 5.09, 9.91], [7.03, 2.55, 6.17], [4.91, 1.44, 12.32], [3.21, 10.68, 11.09], [5.34, 3.03, 1.65], [8.55, 11.23, 6.04], [1.32, 2.48, 0.2], [7.95, 0.69, 2.96], [5.57, 5.89, 3.48], [3.66, 7.73, 8.83], [4.09, 4.06, 8.62], [9.96, 5.66, 6.24], [7.97, 5.98, 3.14], [12.27, 5.43, 2.78], [0.81, 7.55, 3.39], [9.23, 7.31, 4.69], [7.76, 8.98, 1.79], [3.53, 8.31, 1.46], [5.2, 11.94, 1.39], [1.17, 8.39, 6.26], [7.4, 6.76, 0.99], [2.35, 10.82, 7.68], [0.69, 7.15, 11.96], [7.84, 9.02, 5.57], [6.16, 11.24, 8.69], [6.56, 0.09, 6.63], [0.96, 9.97, 10.89], [4.63, 8.06, 3.51], [1.78, 1.38, 9.33], [8.79, 3.85, 2.74], [12.18, 10.2, 0.68], [11.85, 4.58, 5.1], [6.75, 6.52, 7.69], [11.27, 8.59, 9.26], [1.48, 11.14, 4.02], [8.66, 10.96, 11.58], [9.23, 8.97, 10.47], [11.13, 6.64, 0.96], [10.95, 6.52, 8.2], [4.09, 10.12, 8.94], [0.76, 3.3, 10.36], [11.2, 10.56, 7.77], [11.1, 8.57, 3.94], [6.9, 2.26, 11.38], [0.84, 6.39, 7.6], [3.19, 11.45, 5.62], [8.54, 6.81, 11.25], [5.23, 7.33, 10.51], [8.01, 9.79, 8.62], [1.85, 4.25, 1.95], [2.61, 6.19, 0.71], [5.96, 11.91, 3.59], [2.73, 7.51, 4.79], [3.51, 1.88, 7.72], [3.0, 5.31, 5.52], [12.1, 10.1, 5.48], [4.34, 5.41, 11.44], [4.47, 6.02, 7.36], [5.98, 4.11, 10.18], [5.48, 5.37, 1.18], [10.42, 4.9, 9.82], [1.55, 9.46, 2.16], [0.59, 11.61, 9.01]]}}, "density": {"method": "It's an input.", "g_per_cm3": 1.98}, "pressure": {"method": "The static pressure at that density, in r²SCAN+rVV10 by our DFT code.", "known_error": "It was within 1.5 GPa of VASP's in 19 films. It depends on the quench, and isn't a prediction of a deposited film's stress.", "gpa": -2.8}, "thermal_conductivity": {"method": "Calculated by the harmonic theory of Allen and Feldman, in r²SCAN+rVV10 without spin, by our plane-wave PAW DFT code. That relaxed the cell's atoms again at its volume, to 0.003 eV/Å, and found its force constants by perturbation theory, at 500 eV and the k-point (¼, ¼, ¼). They were interpolated to 4×4×4 wavevectors. The long-ranged forces of the Born charges are left out in this cell, where the filled and empty levels at that k-point, which may be a defect's, lie within 0.5 eV, and the levels there are smeared by 0.05 eV. A mode's diffusivity sums its couplings to the others by the heat flux, and we gave that sum's delta function a Gaussian's standard deviation of 1.1 meV, which is four spacings of the lower half of the modes. The modes have Bose–Einstein statistics, and the structure is frozen at every temperature. Anharmonicity, the long free paths of sound waves, any electrons' heat and a film's interfaces are left out.", "known_error": "It failed its check, and can read far too low. For 17 films of silicon nitride, silicon and carbon at room temperature, it gave a median 0.7 of the measured value, and 0.4 to 1.0 for eight in ten. It told them apart no better than one constant does. Hydrogenated silicon came out at a third of the measured value, and a bulk diamond-like carbon at under a tenth. Three carbon films read 0.8 to 1.5 at room temperature, and 0.4 to 0.9 at 100 K.", "cautions": ["Some of these results are doubtful; see the notes after them."], "at_300_k_w_per_m_k": 0.552, "along_x_y_and_z_at_300_k_w_per_m_k": [0.518, 0.538, 0.601], "by_temperature_w_per_m_k": {"100 K": 0.343, "150 K": 0.442, "200 K": 0.498, "250 K": 0.532, "300 K": 0.552, "400 K": 0.576, "500 K": 0.588, "600 K": 0.595}, "notes_on_the_results": {"cautions": ["In this cell, halving or doubling the Gaussian changes the value at 100 K by 12%."]}}, "run_times": ["r²SCAN+rVV10 relaxation, perturbation theory and Allen–Feldman sums in our DFT code (116 atoms): 1,765 s on 16 vCPUs (AMD EPYC)."]}